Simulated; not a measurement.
{"formula": "MgNi2", "space_group": "P6_3/mmc", "property": "magnetic moments under pressure", "method": {"name": "r²SCAN, from cells of slightly less and more volume with the shape and atoms relaxed, at 0 K", "program": "dft", "known_error": "In our tests of r²SCAN on three strongly magnetic metals, the net moment's fall with pressure was within 12% of the measured one in two of them, but three times too small in YFe₂, and in 29 crystals whose d ln m/d ln V was 1 or more, another meta-GGA found no magnetic order in half, and typically differed by a factor of two in the rest."}, "caution": "The crystal's structure or ground state is in some doubt; see the notes after the results.", "values": {"log_moment_slope_with_log_volume": 2.48, "hydrostatic_bulk_modulus_GPa": 137}, "structure": {"cell": {"a": 4.758, "c": 15.648}, "sites": [["Mg", "4e", 0, 0, 0.093], ["Mg", "4f", "1/3", "2/3", 0.1558], ["Ni", "4f", "1/3", "2/3", 0.6254], ["Ni", "6g", 0.5, 0, 0], ["Ni", "6h", 0.8358, 0.6716, 0.25]], "relaxed_in": "r²SCAN", "starting_structure": "a measured one from the Crystallography Open Database"}, "ground_state": {"method": "r²SCAN", "program": "dft", "energy_above_hull_meV_per_atom": 0, "magnetic_order": "ferromagnetic", "kind_of_order_is_decided_in_this_method": false}, "notes_on_the_results": {"notes": ["With 2% less and more volume (steps of 0.02 in ln V), and the shape and atoms relaxed, in the same magnetic order, the pressure changes by +2.86 and −2.62 GPa, which is a bulk modulus of 137 GPa. Each 1% of volume changes a by 0.33% and c by 0.34%.", "The integral of the spin density's size, which is 0.25 μB per atom, changes by −5.32% when squeezed and by +4.61% when stretched, so d ln m/d ln V is 2.48. The net moment changes by −0.025 and +0.021 μB per formula unit.", "The remaining notes are on the crystal's structure and ground state.", "The magnetic order is undecided, since the lowest states are too close to rank with confidence. DFT often gives a metal weak moments that the real one lacks, so this one's may not be real."]}, "run_times": {"this_property": ["r²SCAN relaxation in a fixed cell, 5 runs (24 atoms, 484 k-points, spin-polarised): from 47 s (1 step) to 75 s (3 steps) on 16 vCPUs (AMD EPYC), summing to 5.3 min."]}}